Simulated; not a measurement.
{"formula": "Mg4TiN4", "space_group": "P-1", "property": "point defect", "of": {"defect": "interstitial N"}, "method": {"name": "HSE06 supercell at one k-point, with the atoms held where r²SCAN left them after a search in PBEsol, and corrected for its size", "program": "VASP 6.6.1, with our DFT code for the band gap and the permittivities, and pydefect 0.10.1 for the correction"}, "notes": ["Charges from +3 to −3 were calculated, in a supercell of 72 atoms whose images lie 10.2 Å apart. There, at one mean-value k-point, away from Γ, VASP relaxed 24 defect structures with PBEsol, and then, with r²SCAN, the best at each charge that the defect held. A relaxation stops, often at its first step in the second functional, once it is predicted to gain under 4 meV more in the first or 8 meV in the second, and that gain is counted. One that runs out of steps may have up to 50 meV left. The size correction (after Kumagai and Oba) uses a static permittivity of 11.7 to 13.0 by axis.", "Each charge's spin was chosen at a k-point that splits degenerate levels, and in PBEsol unless another came close there, so a higher one may be the true one. Only its likeliest places were calculated, so a lower one may have been missed. Only the nearest neighbours are listed, so longer bonds may be left out.", "The remaining notes are on the crystal's structure and ground state.", "The gap in r²SCAN is typically 20 to 30% too narrow, by our tests."], "caution": "Some of these results are doubtful; see the notes after them.", "values": {"host_band_gap_eV": 2.78, "stable_charges": [3, 2, 1, 0, -1], "further_charges_may_be_stable": true, "transition_levels": [{"charges": "+3/+2", "above_valence_band_eV": 0.24, "below_conduction_band_eV": 2.54}, {"charges": "+2/+1", "above_valence_band_eV": 0.92, "below_conduction_band_eV": 1.87}, {"charges": "+1/0", "above_valence_band_eV": 1.13, "below_conduction_band_eV": 1.66}, {"charges": "0/-1", "above_valence_band_eV": 1.93, "below_conduction_band_eV": 0.85}]}, "structure": {"cell": {"a": 5.424, "b": 5.443, "c": 8.218, "alpha": 70.68, "beta": 83.59, "gamma": 68.87}, "sites": [["Mg", "2i", 0.2267, 0.3235, 0.2957], ["Mg", "2i", 0.2366, 0.5549, 0.9259], ["Mg", "2i", 0.242, 0.9793, 0.0867], ["Mg", "2i", 0.2548, 0.7401, 0.5028], ["Ti", "2i", 0.2222, 0.1072, 0.7301], ["N", "2i", 0.0063, 0.9148, 0.696], ["N", "2i", 0.01, 0.309, 0.8792], ["N", "2i", 0.3404, 0.3196, 0.5267], ["N", "2i", 0.4929, 0.8088, 0.8915]], "relaxed_in": "r²SCAN", "starting_structure": "a calculated one from the Materials Project"}, "ground_state": {"method": "r²SCAN", "program": "our DFT code", "energy_above_hull_meV_per_atom": 34, "magnetic_order": "none"}, "notes_on_the_results": {"notes": ["VASP then ran HSE06 on seven of the defect's structures and on the perfect cell, with the atoms held. Those are the states that were stable in r²SCAN or might become so, and the hybrid hasn't tested any other charge. The valence-band top is the perfect cell's highest level, moved by r²SCAN's step from its k-point to the true top, and the gap of 2.8 eV is HSE06's by our DFT code.", "As the Fermi level rises through the gap, the defect's charge goes from +3 to +2, then +1, then 0, then −1. (+3/+2) lies 0.24 eV above the valence-band top and 2.54 eV below the conduction-band bottom. (+2/+1) lies 0.92 eV above the valence-band top and 1.87 eV below the conduction-band bottom. (+1/0) lies 1.13 eV above the valence-band top and 1.66 eV below the conduction-band bottom. (0/−1) lies 1.93 eV above the valence-band top and 0.85 eV below the conduction-band bottom.", "Counting from the valence-band top, the study from r²SCAN's energies, in the same gap, has (+3/+2) at 0.28 eV; (+2/+1) at 0.90 eV; (+1/0) at 1.12 eV; (0/−1) at 1.92 eV; (−1/−3) at 2.76 eV.", "At a charge of −1, it has 1 N at 1.59 Å. At a charge of 0, with one unpaired electron and 79% of the atoms' spin on two N, it has 1 N at 1.43 Å. At a charge of +1, it has 1 N at 1.28 Å. At a charge of +2, with one unpaired electron and 48% of the atoms' spin on one N, it has 2 N at 1.42 to 1.46 Å. At a charge of +3, it has 2 N at 1.33 to 1.38 Å.", "At a charge of +3, HSE06 leaves a force of 1.9 eV/Å, net of any in the perfect cell, on an atom, so that state might gain up to some tenths of an eV by relaxing.", "That near the valence-band top, and at so high a charge, (+3/+2) may not lie in the gap at all, given the error of the correction for the cell's size. The search stops at a charge of +3, though the defect has more electrons to lose. So a level may be missing where the Fermi level is low.", "The charge +1 is stable by only 0.10 eV, which is within this method's error, so it may not be stable at all. In the study in r²SCAN, the last hole at a charge of +3 is bound hardly more deeply, if at all, than one that traps itself in the perfect crystal, which gains 0.30 eV with its self-interaction avoided. So it may belong or pass to the host, and that charge may not be stable. HSE06 often makes so wide a gap too narrow, by a few tenths of an eV or, in the widest, by over 2 eV, so levels may lie further from one edge or both than is given, and one just inside the true gap may be missed."], "on_the_method": {"known_error": "This sort of defect wasn't checked systematically, but donors' levels deeper than 0.1 eV were 0.3 eV from measured ones on average, and anion vacancies' 0.5 eV."}}, "run_times": {"this_property": ["Our DFT code, r²SCAN single point (18 atoms, 60 k-points): 14 s on 4 vCPUs (Intel Xeon 6975P-C).", "Our DFT code, HSE06 single point with band energies (18 atoms, 60 k-points, bands at 1 k-point): 93 s on 16 vCPUs (Intel Xeon).", "Our DFT code, r²SCAN single point with band energies (18 atoms, 120 k-points, bands at 4 k-points): 26 s on 4 vCPUs (Intel Xeon Platinum 8488C).", "Our DFT code, r²SCAN DFPT Γ-point phonons, permittivity and Born charges with their ground state (18 atoms, 75 k-points, further k-points of its own for the field's response): 61 s on 16 vCPUs (AMD EPYC).", "pydefect, finite-size charge corrections, 34 runs: 2 to 4 s each on 4 vCPUs, summing to 83 s.", "Its runs, timed or not, include those on the perfect crystal, and the semilocal search for the defect's structures."]}}